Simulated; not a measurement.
{"formula": "Sc2Zn3Ga", "space_group": "Pmm2", "property": "relaxed structure and formation energy", "method": {"name": "r²SCAN", "program": "dft", "known_error": "On alloys and other crystals with few anions or none in our tests, it missed measured formation enthalpies by 0.05 eV per atom and volumes by 1.5% on average. Its competing phases and elements may have used one too. Put on one zero, their energies agreed within 0.13 meV per atom in nine of ten, but about one magnetic run in fifty ended in another state."}, "notes": ["A learned potential took the relaxation's first steps, and DFT finished it. No distortion of lower symmetry was looked for, except any that an order of spins or orbitals brings, so the crystal may be unstable against one.", "The hull is built from a list of measured and predicted phases of these elements, in the same method. Most of those were relaxed by a learned potential and then loosely by DFT, which in a few left the potential's cell as it was.", "In our tests the cohesive energies of 22 transition metals missed by 0.4 eV per atom on average, and a compound carries its elements' errors in proportion.", "The states at the Fermi level are averaged over about 0.1 eV.", "A label such as Sc1 counts that element's sites, in the structure's order.", "Our list of phases has no other structure of this formula, so none was compared."], "caution": "Some of these results are doubtful; see the notes after them.", "values": {"formation_energy_eV_per_atom": -0.493, "energy_above_hull_meV_per_atom": 19, "cohesive_energy_eV_per_atom": 3.04, "band_gap_eV": 0.0, "states_at_fermi_level_per_eV_per_atom": 0.51, "unenhanced_sommerfeld_coefficient_mJ_per_K2_per_mol_of_atoms": 1.2, "density_g_per_cm3": 5.73, "volume_Å3_per_atom": 17.17, "magnetic_order": "ferromagnetic", "kind_of_order_is_decided_in_this_method": false, "net_moment_μB_per_formula_unit": 0.57, "dimensions_of_bonding": 3, "is_polar": true, "nearest_neighbours_Å": {"Zn–Zn": 2.46, "Zn–Ga": 2.5, "Sc–Zn": 2.94}, "neighbours": {"Sc1": "8 Zn (2 at 2.95, 4 at 2.97 and 2 at 2.98 Å), 4 Ga at 2.95 Å and 2 Sc at 3.22 Å", "Sc2": "10 Zn (2 at 2.94, 4 at 2.95 and 4 at 2.96 Å), 2 Ga at 2.97 Å and 2 Sc at 3.22 Å", "Zn1": "1 Zn at 2.47 Å, 2 Ga at 2.50 Å and 6 Sc (4 at 2.95 and 2 at 2.98 Å)", "Zn2": "3 Zn (2 at 2.46 and 1 at 2.47 Å) and 6 Sc (2 at 2.95 and 4 at 2.96 Å)", "Zn3": "2 Zn at 2.46 Å, 1 Ga at 2.50 Å and 6 Sc (2 at 2.94 and 4 at 2.97 Å)", "Ga": "3 Zn at 2.50 Å, 6 Sc (4 at 2.95 and 2 at 2.97 Å) and 2 Ga at 3.22 Å"}, "lowest_mixture_of_other_formulas": [{"formula": "ScZn2", "space_group": "P6/mmm", "share_of_atoms": 0.5, "formation_energy_eV_per_atom": -0.407, "structure_is_by_analogy": true}, {"formula": "ScZnGa", "space_group": "P6_3mc", "share_of_atoms": 0.5, "formation_energy_eV_per_atom": -0.617, "structure_is_from": "our own calculations"}], "energy_above_that_mixture_meV_per_atom": 19}, "structure": {"cell": {"a": 3.216, "b": 4.297, "c": 7.455}, "sites": [["Sc", "1a", 0, 0, 0], ["Sc", "1b", 0, 0.5, 0.4999], ["Zn", "1c", 0.5, 0, 0.3372], ["Zn", "1c", 0.5, 0, 0.6681], ["Zn", "1d", 0.5, 0.5, 0.8298], ["Ga", "1d", 0.5, 0.5, 0.1651]], "relaxed_in": "r²SCAN", "before_relaxation": {"source": "a calculated one from the Open Quantum Materials Database", "space_group": "Pmm2", "cell": {"a": 3.21, "b": 4.348, "c": 7.519}, "sites": [["Sc", "1a", 0, 0, 0], ["Sc", "1b", 0, 0.5, 0.497], ["Zn", "1c", 0.5, 0, 0.3356], ["Zn", "1c", 0.5, 0, 0.6669], ["Zn", "1d", 0.5, 0.5, 0.828], ["Ga", "1d", 0.5, 0.5, 0.1639]]}}, "notes_on_the_results": {"notes": ["The formation energy is relative to hcp Sc (ferromagnetic in r²SCAN, unlike the real metal; the moments lower it by about 40 meV per atom), hcp Zn and α-Ga.", "The relaxed crystal is itself among the listed phases, one from OQMD.", "The magnetic order is undecided, since a rougher run with opposed spins, which are slight within the atomic spheres, ended near or below parallel spins and wasn't followed up. DFT often gives a metal weak moments that the real one lacks, so this one's may not be real."]}, "run_times": {"relaxation_and_ground_state": ["The learned potential PET-MAD, first guess at the structure, which DFT may not use (6 atoms): 11 s on 4 vCPUs (Intel Xeon).", "r²SCAN single point, 15 runs: from 13 s (6 atoms, 288 k-points, light settings) to 70 s (6 atoms, 880 k-points, spin-polarised) on 4 vCPUs (AMD EPYC), summing to 7.5 min.", "r²SCAN single point, 4 runs (12 atoms, spin-polarised, light settings): from 12 s (189 k-points) to 19 s (168 k-points) on 16 vCPUs (AMD EPYC), summing to 62 s.", "r²SCAN relaxation, 2 runs (6 atoms): 14 s (880 k-points, 4 steps) and 16 s (360 k-points, spin-polarised, 5 steps) on 16 vCPUs (AMD EPYC).", "r²SCAN relaxation (6 atoms, 360 k-points, 5 steps): 30 s on 4 vCPUs (AMD EPYC).", "r²SCAN single point with band energies (6 atoms, 880 k-points, bands at 366 k-points, spin-polarised): 29 s on 16 vCPUs (AMD EPYC).", "Together these used 65 vCPU-minutes."]}}